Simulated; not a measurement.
{"formula": "Cr2Ti6O15", "space_group": "P-1", "property": "band gap", "method": {"name": "HSE06, without phonons or spin–orbit coupling", "program": "dft", "known_error": "In our tests on 44 magnetic insulators of 3d metals, HSE06 missed the measured gap, mostly an edge of absorption, by 0.7 eV on average, and was usually too wide."}, "notes": ["Whether the gap is direct is judged in the zone of the magnetic cell, which is twice as large as the crystal's primitive cell and folds its bands.", "Excitations within a partly filled d shell can absorb light far below this gap.", "The remaining notes are on the crystal's structure and ground state.", "r²SCAN+U can choose the wrong magnetic order, or give one to a crystal that really has none."], "values": {"band_gap_eV": 2.79, "gap_type": "indirect", "least_direct_gap_eV": 2.85, "sizes_of_the_largest_moments_within_atomic_spheres_μB": {"Cr": 2.4}}, "structure": {"cell": {"a": 5.465, "b": 7.156, "c": 13.34, "alpha": 100.53, "beta": 97.27, "gamma": 108.55}, "sites": [["Cr", "2i", 0.2017, 0.2151, 0.0414], ["Cr", "2i", 0.2122, 0.7134, 0.0397], ["Ti", "2i", 0.1465, 0.9619, 0.8215], ["Ti", "2i", 0.1647, 0.4732, 0.8315], ["Ti", "2i", 0.1644, 0.6003, 0.4318], ["Ti", "2i", 0.1772, 0.1056, 0.4382], ["Ti", "2i", 0.4952, 0.6906, 0.6977], ["Ti", "2i", 0.4966, 0.1864, 0.7001], ["O", "2i", 0.0715, 0.8475, 0.4767], ["O", "2i", 0.0833, 0.2352, 0.8918], ["O", "2i", 0.0856, 0.4518, 0.0821], ["O", "2i", 0.1234, 0.0201, 0.6877], ["O", "2i", 0.1443, 0.6438, 0.2903], ["O", "2i", 0.1918, 0.9423, 0.9726], ["O", "2i", 0.1944, 0.5677, 0.5747], ["O", "2i", 0.2206, 0.1768, 0.1825], ["O", "2i", 0.2348, 0.7317, 0.7796], ["O", "2i", 0.2656, 0.3595, 0.3906], ["O", "2i", 0.4, 0.4357, 0.7429], ["O", "2i", 0.4166, 0.0566, 0.3478], ["O", "2i", 0.4283, 0.6369, 0.948], ["O", "2i", 0.468, 0.2256, 0.5561], ["O", "2i", 0.4892, 0.8515, 0.1619]], "relaxed_in": "r²SCAN+U (U = 1 eV on Cr and 1.4 eV on Ti)", "starting_structure": "a calculated one from the Open Quantum Materials Database"}, "ground_state": {"method": "r²SCAN+U", "program": "dft", "energy_above_hull_meV_per_atom": 25, "band_gap_eV": 1.68, "magnetic_order": "antiferromagnetic"}, "run_times": {"this_property": ["HSE06 single point with band energies (92 atoms, 6 k-points, bands at 2 k-points, spin-polarised): 1.7 min on 32 vCPUs (AMD EPYC)."]}}